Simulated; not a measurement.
{"formula": "Cs2BaPu2O7", "space_group": "I4/mmm", "property": "altermagnetism and spin splitting", "method": {"name": "r²SCAN+U (U = 1 eV on Pu)", "program": "dft", "known_error": "Its classing of a given order agreed with a second analysis for all 137 antiferromagnets in our tests, so it is as sure as the calculated order and structure."}, "notes": ["The values leave out spin–orbit coupling.", "The remaining notes are on the crystal's structure and ground state.", "The moments on plutonium are the spins alone, without the orbital moment, which opposes the spin and is usually as large or larger. The real moments on plutonium, and their order, may be quite different, or they may vanish.", "r²SCAN+U can choose the wrong magnetic order, or give one to a crystal that really has none."], "caution": "The crystal's structure or ground state is in some doubt; see the notes after the results.", "structure": {"cell": {"a": 4.379, "c": 23.559}, "sites": [["Cs", "4e", 0, 0, 0.1916], ["Ba", "2a", 0, 0, 0], ["Pu", "4e", 0, 0, 0.4088], ["O", "2b", 0, 0, 0.5], ["O", "4e", 0, 0, 0.3253], ["O", "8g", 0, 0.5, 0.0833]], "relaxed_in": "r²SCAN+U (U = 1 eV on Pu)", "starting_structure": "a calculated one from the Alexandria database"}, "values": {"is_altermagnet": false, "largest_spin_moment_within_a_sphere_μB": 2.66, "best_other_order_less_best_altermagnet_meV_per_magnetic_atom": -4.7}, "ground_state": {"method": "r²SCAN+U", "program": "dft", "energy_above_hull_meV_per_atom": 0, "magnetic_order": "antiferromagnetic"}, "notes_on_the_results": {"notes": ["In the calculated order, spins are opposed in all of the Pu–Pu pairs at 4.30 Å and in half at 4.38 Å. The real crystal's pattern can be another.", "It isn't an altermagnet, since a translation takes one spin's atoms to the other's, which makes the two spins' bands the same at every k-point. Of the orders that were searched, the best altermagnet lies 4.7 meV per Pu higher. That compares the best order of each sort on the structure and k-points of the search's rougher runs, and so leaves out what each gains by relaxing.", "The remaining notes are on the crystal's structure and ground state.", "An order of the f orbitals shifts atoms by up to 0.04 Å, which is averaged out in the structure that is given.", "The electrons with a U may settle in several states, and the search for others didn't end, so a lower one may have been missed."]}}